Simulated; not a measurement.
{"formula": "PdC10N2H8I2Cl2", "space_group": "P-1", "property": "band gap", "method": {"name": "HSE06, without phonons or spin–orbit coupling, but for the values that name the coupling", "program": "dft", "known_error": ""}, "notes": ["If this gap lies between the filled and the empty d levels of Pd, excitations within that shell can absorb light far below it.", "The change that spin–orbit coupling makes to the gap is from HSE06 made self-consistent with it.", "Coordinates of k are in the reciprocal axes of the conventional cell."], "structure": {"cell": {"a": 4.101, "b": 8.366, "c": 10.131, "alpha": 90.89, "beta": 97.14, "gamma": 102.23}, "sites": [["N", "2i", 0.0334, 0.1741, 0.8643], ["H", "2i", 0.0978, 0.5118, 0.6106], ["H", "2i", 0.1168, 0.4495, 0.1759], ["H", "2i", 0.1586, 0.6781, 0.0154], ["H", "2i", 0.2151, 0.0333, 0.7334], ["Pd", "1a", 0, 0, 0], ["C", "2i", 0.0375, 0.5616, 0.1983], ["C", "2i", 0.0598, 0.6857, 0.109], ["C", "2i", 0.0785, 0.4157, 0.6814], ["C", "2i", 0.1437, 0.1492, 0.748], ["C", "2i", 0.1648, 0.2682, 0.6536], ["I", "2i", 0.2975, 0.2214, 0.466], ["Cl", "2i", 0.4034, 0.1763, 0.1474]], "relaxed_in": "r²SCAN+rVV10", "starting_structure": "a measured one from the Crystallography Open Database"}, "values": {"band_gap_eV": 3.64, "gap_type": "direct", "valence_top_at": "zone-boundary point k = (0.5, −0.5, 0)", "conduction_bottom_at": "zone-boundary point k = (0.5, −0.5, 0)", "least_direct_gap_eV": 3.64, "band_gap_with_spin_orbit_eV": 3.62, "least_direct_gap_with_spin_orbit_eV": 3.62}, "ground_state": {"method": "r²SCAN+rVV10", "program": "dft", "energy_above_hull_meV_per_atom": 310, "band_gap_eV": 2.23, "band_gap_with_spin_orbit_eV": 2.2, "magnetic_order": "none"}, "run_times": {"this_property": ["HSE06 single point with band energies (25 atoms, 36 k-points, bands at 4 k-points): 24 s on 16 vCPUs (AMD EPYC).", "HSE06 single point (25 atoms, 16 k-points): 13 s on 16 vCPUs (Intel Xeon).", "HSE06+SOC single point (25 atoms, 16 k-points): 70 s on 16 vCPUs (AMD EPYC).", "Together these used 29 vCPU-minutes."]}}